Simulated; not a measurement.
{"formula": "Ce2Th3O9", "space_group": "I-4m2", "property": "orbital make-up of the electronic states", "method": {"name": "r²SCAN+U (U = 1 eV on Ce), with Löwdin's projections of the states", "program": "dft", "known_error": "We haven't tested it with a U on an f shell, and without a U another choice of orbitals often changes a share by 10 to 60% of itself, and typically moves a centre by 0.1 eV, or by 0.3 for an early metal's d and 0.7 for a metal's p."}, "notes": ["The DFT code projects the states on free atoms' orbitals, made orthogonal by Löwdin's method, and our own script averages over energy, so counts and shares are approximate.", "A shell's centre is the mean energy of the middle 80% of its filled states, over all its element's atoms, and its marks are the means around their 10% and 90% points. Its count includes its share of the bonds, so a formally empty shell has one too.", "What a shell has below the lowest energy that is counted, as in the 2s bands of N, O and F, is left out, so its count can be short.", "Energies are from the valence-band top, and states are counted down to −12 eV. A shell may have gaps between its marks, so its centre is a mean and needn't be a level. Weight in a distant band can pull a mark far out, and the centre too.", "The U lowers the filled states of the shell that it acts on and raises the empty ones, so these figures depend on its size.", "The shares of the highest filled and the lowest empty state are means over any states that are degenerate with them. Those within 0.3 eV can differ, since a flatter band nearby can outweigh that state.", "In reality the 5f states of Th are much changed by spin–orbit coupling and by correlation, which are left out, so their figures are only a rough guide.", "The rest of the states lies in shells that aren't named, such as most elements' outer s, or in no orbital, as between the atoms. At the lowest empty state it is so large that the named shells are a poor description. Most metals' empty p shells aren't projected on, so their neighbours' counts and shares take in part of that weight.", "The d shells of Ce and Th are wide enough to take in part of the neighbours' states, so their weight in the filled states can be too high.", "The f shell of Th is empty in the free atom, so its count is mixed in from other states, and its weight in the filled states depends much on the projection.", "These states are calculated without spin–orbit coupling, which would split Ce 4f, Th 5f and Th 6d.", "The remaining notes are on the crystal's structure and ground state.", "In our tests on UO₂, CeO₂ and CeF₃, the gap in r²SCAN+U was about 1 to 3 eV too narrow (against the measured gaps in Chen and Kaltsoyannis, J. Phys. Chem. C 126, 11426, 2022; Lukens et al., Chemical Science, 2023; and Itoh et al., Journal of Luminescence, 2009).", "r²SCAN+U can choose the wrong magnetic order, or give one to a crystal that really has none."], "caution": "The crystal's structure or ground state is in some doubt; see the notes after the results.", "structure": {"cell": {"a": 3.965, "c": 28.11}, "sites": [["Ce", "4e", 0, 0, 0.1951], ["Th", "2a", 0, 0, 0], ["Th", "4e", 0, 0, 0.4002], ["O", "2c", 0, 0.5, 0.25], ["O", "4f", 0, 0.5, 0.0469], ["O", "4f", 0, 0.5, 0.1449], ["O", "4f", 0, 0.5, 0.5529], ["O", "4f", 0, 0.5, 0.6548]], "relaxed_in": "r²SCAN+U (U = 1 eV on Ce)", "starting_structure": "a calculated one from the Alexandria database"}, "values": {"filled_shells": {"Ce 5d": {"electrons_per_atom": 1.2, "centre_eV": -4.57, "lower_mark_eV": -5.6, "upper_mark_eV": -3.2}, "Ce 4f": {"electrons_per_atom": 1.2, "centre_eV": -0.54, "lower_mark_eV": -3.7, "upper_mark_eV": 0.0}, "Th 6d": {"electrons_per_atom": 1.3, "centre_eV": -5.16, "lower_mark_eV": -6.0, "upper_mark_eV": -3.8}, "Th 5f": {"electrons_per_atom": 0.6, "centre_eV": -3.89, "lower_mark_eV": -5.2, "upper_mark_eV": -3.1}, "O 2p": {"electrons_per_atom": 4.7, "centre_eV": -4.18, "lower_mark_eV": -5.6, "upper_mark_eV": -3.0}}, "shares_within_0.3_eV_of_the_valence_band_top_percent": {"Ce 4f": 93, "Ce 5d": 4, "O 2p": 1, "the rest": 2}, "shares_within_0.3_eV_of_the_conduction_band_bottom_percent": {"Ce 4f": 35, "Ce 5d": 27, "O 2p": 4, "Th 5f": 1, "Th 6d": 1, "the rest": 33}, "shares_of_the_highest_filled_state_percent": {"Ce 4f": 97, "O 2p": 1, "Ce 5d": 1}, "shares_of_the_lowest_empty_state_percent": {"Ce 4f": 42, "Ce 5d": 14, "O 2p": 2, "Th 5f": 1, "the rest": 41}, "other_spins_edge_below_the_valence_band_top_eV": 2.74, "other_spins_edge_above_the_conduction_band_bottom_eV": 0.16, "top_and_bottom_have_opposite_spins": false}, "ground_state": {"method": "r²SCAN+U", "program": "dft", "energy_above_hull_meV_per_atom": 45, "magnetic_order": "ferromagnetic", "kind_of_order_is_decided_in_this_method": false}, "notes_on_the_results": {"notes": ["The remaining notes are on the crystal's structure and ground state.", "The magnetic order is undecided, since the lowest states are too close to rank with confidence.", "The electrons with a U may settle in several states, and this is the lowest that a search found in this cell."]}, "run_times": {"this_property": ["r²SCAN+U single point with density of states (14 atoms, 192 k-points, 784-point k-mesh for the density of states, spin-polarised): 5.3 min on 16 vCPUs (Intel Xeon)."]}}